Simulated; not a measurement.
{"material": "amorphous SiO₂/largely crystalline HfO₂ with an oxide layer of Y, at 3.6×10¹⁴ cations/cm²", "family": "thinner and thicker dipole layers between amorphous silica and largely crystalline hafnia", "design": {"dopant": "Y", "codopant": null, "share": 50, "cations": 4}, "added_cations_1e14_per_cm2": {"Y": 3.63}, "method": "Learned potentials made this structure. NEP89 quenched the two films, and PET-MAD relaxed them, and then, with every mass set to 25 u, melted the middle of the stack at 5000 K, held it at 3200 K for 4.5 ps, cooled it to 1400 K in 9 ps and then to 100 K, and relaxed it. r²SCAN at 500 eV (PAW, Γ point, dipole correction) then relaxed it for up to 12 steps, towards 0.12 eV/Å. Atoms tagged 0 stayed where the potentials put them, and those tagged 2 moved as one body. The undoped stacks' and crystalline oxides' values were calculated beforehand in the DFT code, with the same PAW files. A threshold shift is the vacuum step of a blank, which is the same stack with a layer of HfO₂, less this stack's. The blank's layer has as many cations as this one. What HSE06 adds to the blank is taken from a blank with eight. No cell was tested for whether bonds still join the silica to the hafnia.", "check_against_measurements": "At this dose the method failed its check. With La, Al and Y, mean shifts from the blank were 0.165 V off, where predicting no shift gives 0.166, though the three came out in the measured order. From the stack with no layer, which wasn't the check's zero, they were 0.05 V off. The measured values were interpolated or scaled from other doses, and the other elements and quantities are unchecked at this one. Measured with Y alone, in other stacks: −0.14 V for 0.1 nm of its oxide, and −0.22 V for 0.7 nm (Zheng et al., IEEE Transactions on Electron Devices, 2022).", "limits": "There is no silicon channel, gate metal or fixed charge, and the layer was put at the interface by hand. The potentials have no explicit long-range electrostatics. PET-MAD's energies favour large dipoles more than r²SCAN's do, so it probably exaggerates differences between layers. The slab's free faces can set its gap. The melt's height is fixed by an assumed volume for each oxide, which the added thickness mostly repeats.", "note": "This is one small glass. Its step scatters from glass to glass by 0.6 to 1.2 V, depending on the layer, so only the mean of many is a prediction. A state's shares are as the DFT code divides it among the atoms, and another division would give other shares.", "zero_of_the_shifts": "The blank only adds HfO₂ to HfO₂, which should shift nothing, yet its vacuum step lies 0.21 ± 0.05 V from that of the stack with no layer, for an unknown cause. So the zero of these shifts is unsure by about that much, and those from the blank were mostly more negative than the measured ones. This layer's mean shift is negative from the blank and positive from the stack with no layer, so the calculation doesn't show which way it moves a threshold.", "threshold_shift_of_all_cells_V": {"mean": -0.165, "standard_error": 0.071, "cells": 128, "mean_from_the_stack_with_no_layer": 0.048}, "r2SCAN": {"vacuum_step_hafnia_less_silica_eV": -1.868, "slab_gap_eV": 3.896, "highest_filled_state_shares": {"Si": 0.02, "O": 0.96, "Hf": 0.01, "Y": 0.02}, "lowest_empty_state_shares": {"Si": 0.0, "O": 0.4, "Hf": 0.58, "Y": 0.02}, "threshold_shift_V": 0.608, "largest_force_left_eV_per_angstrom": 0.093, "dopants": {"Y": {"effective_coordination_number": 4.71, "oxygen_bond_angstrom": 2.225, "share_of_its_oxygens_on_Si": 0.67, "share_of_its_oxygens_on_Hf": 0.56}}, "Si_O_Si_bridges": 40, "oxygens_on_one_Si": 16, "O_O_bonds": 0}, "structure_from_the_learned_potentials": {"cell_angstrom": [10.5, 10.5, 28.0], "elements": "Si O Si O O O O O O Si O O O O Si Si O Si O Si O O O O Si O Si Si O O Si O O Si Si Si O O O Si O Si O O O Si Si Si Si O O O O O O O O O O O Si Si O O Si O O Si O O O O O O O Hf Hf O O Hf O O O Hf O O Hf O Hf O O Hf O Hf O O Hf Hf O O Hf O O Hf O O O O Hf Hf Hf O O O O O Hf O Hf O O O O O O O O Hf Hf O O O Hf Hf Hf O O O O O O Hf Hf O O O Y Y Y O O Y O O", "tags": "0001010000110101000111100111100111110110010100100001100100011101111000111121211111212121212121111122121121212222111221222221121112212212122212221111111111", "positions_angstrom": [[9.522, 5.212, 6.458], [1.116, 10.161, 7.669], [8.882, 2.516, 6.451], [1.485, 9.978, 11.79], [2.77, 6.05, 5.626], [0.421, 7.57, 12.584], [8.828, 3.955, 5.674], [6.67, 3.954, 9.024], [2.35, 8.626, 5.744], [1.227, 9.735, 6.079], [10.085, 9.026, 16.874], [8.606, 2.626, 12.69], [7.623, 1.512, 6.184], [4.545, 8.3, 10.108], [9.323, 7.994, 6.398], [3.396, 4.427, 9.209], [2.025, 3.406, 5.363], [4.542, 7.228, 8.909], [2.175, 1.933, 7.414], [2.742, 0.486, 11.353], [0.193, 1.366, 9.076], [2.713, 1.993, 11.936], [2.112, 4.437, 12.934], [5.944, 7.46, 8.09], [6.15, 8.318, 6.71], [4.064, 10.162, 11.829], [1.424, 8.311, 11.595], [10.026, 8.042, 9.52], [2.715, 0.587, 9.723], [8.635, 5.38, 7.826], [1.447, 2.0, 5.957], [5.454, 7.956, 12.616], [6.058, 2.195, 10.961], [5.882, 6.529, 13.356], [9.296, 2.772, 11.226], [1.881, 3.427, 11.714], [1.71, 0.561, 5.236], [4.252, 3.098, 9.368], [5.572, 5.235, 12.466], [3.375, 7.465, 6.194], [9.518, 6.581, 5.616], [6.442, 1.161, 15.373], [7.717, 8.217, 6.29], [4.268, 5.764, 9.538], [3.365, 7.484, 7.819], [2.111, 4.739, 6.34], [0.285, 8.624, 15.357], [8.258, 4.146, 8.801], [6.875, 0.624, 7.35], [3.033, 4.495, 7.635], [9.944, 7.774, 7.904], [4.883, 6.354, 14.672], [8.898, 4.081, 10.316], [5.924, 9.937, 6.803], [8.842, 2.826, 8.049], [9.775, 9.602, 9.836], [4.935, 7.755, 5.739], [0.576, 4.932, 6.838], [10.242, 9.147, 5.71], [1.097, 7.881, 10.059], [9.283, 0.507, 9.28], [5.779, 2.648, 9.474], [5.98, 1.523, 8.343], [9.05, 7.267, 10.55], [4.326, 8.566, 11.678], [8.719, 1.432, 10.483], [7.495, 6.68, 13.525], [1.67, 0.915, 8.566], [10.326, 1.927, 6.08], [8.086, 10.448, 8.196], [2.199, 4.194, 10.287], [2.916, 7.782, 12.126], [6.595, 1.376, 17.062], [1.367, 1.196, 19.099], [1.392, 4.703, 22.76], [1.453, 10.442, 17.274], [8.397, 6.148, 21.229], [10.173, 1.106, 17.158], [8.478, 8.978, 18.842], [10.134, 7.836, 18.646], [1.114, 10.04, 15.25], [3.086, 1.21, 17.128], [6.64, 2.312, 20.754], [10.147, 2.54, 18.576], [1.385, 2.26, 22.697], [6.895, 6.581, 17.095], [3.14, 3.556, 22.336], [4.718, 3.677, 18.384], [6.642, 3.562, 22.34], [4.726, 6.494, 18.752], [4.895, 9.954, 22.756], [3.161, 2.464, 18.687], [10.139, 7.555, 20.738], [4.817, 10.363, 17.354], [8.342, 1.186, 18.999], [10.042, 3.962, 17.016], [8.387, 10.435, 17.366], [6.653, 7.864, 18.61], [6.645, 10.282, 20.943], [8.398, 9.96, 22.754], [6.574, 2.707, 18.59], [3.145, 5.026, 20.944], [1.207, 7.296, 15.374], [8.85, 7.794, 12.533], [10.141, 10.282, 20.932], [1.53, 3.688, 18.529], [3.14, 2.305, 20.748], [1.525, 6.431, 18.921], [4.895, 0.897, 21.234], [10.145, 8.809, 22.322], [1.392, 0.894, 21.221], [10.134, 2.309, 20.742], [6.642, 9.34, 17.218], [2.816, 5.21, 16.19], [8.378, 6.443, 19.175], [8.393, 2.267, 22.706], [4.895, 6.145, 21.233], [6.834, 4.005, 16.996], [3.146, 8.808, 22.326], [6.655, 7.56, 20.747], [3.148, 7.554, 20.744], [3.147, 10.278, 20.936], [4.889, 4.706, 22.764], [8.337, 9.625, 12.302], [7.966, 0.512, 15.237], [1.394, 7.512, 22.692], [4.913, 1.193, 19.076], [3.204, 7.924, 18.707], [8.378, 5.175, 17.561], [8.404, 7.516, 22.704], [6.644, 5.033, 20.95], [9.998, 6.446, 17.206], [8.393, 0.901, 21.228], [1.394, 6.14, 21.225], [1.163, 5.243, 17.274], [4.888, 2.263, 22.71], [8.394, 3.706, 18.984], [4.9, 7.513, 22.702], [8.394, 4.711, 22.761], [10.144, 5.027, 20.94], [3.205, 9.111, 17.061], [6.65, 8.81, 22.332], [10.14, 3.556, 22.332], [1.396, 9.954, 22.747], [5.207, 0.14, 15.391], [0.372, 2.825, 11.572], [9.335, 0.376, 13.553], [5.081, 5.324, 16.774], [2.65, 6.161, 14.096], [6.182, 2.475, 14.549], [4.892, 9.002, 18.991], [6.481, 3.322, 12.65], [1.343, 9.001, 18.777], [9.531, 8.73, 14.358]]}, "structure_after_r2SCAN": {"cell_angstrom": [10.5, 10.5, 28.0], "elements": "Si O Si O O O O O O Si O O O O Si Si O Si O Si O O O O Si O Si Si O O Si O O Si Si Si O O O Si O Si O O O Si Si Si Si O O O O O O O O O O O Si Si O O Si O O Si O O O O O O O Hf Hf O O Hf O O O Hf O O Hf O Hf O O Hf O Hf O O Hf Hf O O Hf O O Hf O O O O Hf Hf Hf O O O O O Hf O Hf O O O O O O O O Hf Hf O O O Hf Hf Hf O O O O O O Hf Hf O O O Y Y Y O O Y O O", "tags": "0001010000110101000111100111100111110110010100100001100100011101111000111121211111212121212121111122121121212222111221222221121112212212122212221111111111", "positions_angstrom": [[9.522, 5.212, 6.458], [1.116, 10.161, 7.669], [8.882, 2.516, 6.451], [1.435, 10.058, 11.717], [2.77, 6.05, 5.626], [0.366, 7.633, 12.546], [8.828, 3.955, 5.674], [6.67, 3.954, 9.024], [2.35, 8.626, 5.744], [1.227, 9.735, 6.079], [9.537, 9.368, 16.55], [8.532, 2.707, 12.654], [7.623, 1.512, 6.184], [4.507, 8.336, 10.077], [9.323, 7.994, 6.398], [3.407, 4.432, 9.202], [2.025, 3.406, 5.363], [4.542, 7.228, 8.909], [2.175, 1.933, 7.414], [2.699, 0.576, 11.354], [0.166, 1.312, 9.089], [2.682, 2.08, 11.931], [1.927, 4.545, 12.873], [5.944, 7.46, 8.09], [6.15, 8.318, 6.71], [4.028, 10.258, 11.803], [1.361, 8.41, 11.553], [10.027, 7.981, 9.507], [2.719, 0.651, 9.722], [8.635, 5.38, 7.826], [1.447, 2.0, 5.957], [5.39, 8.092, 12.59], [6.15, 2.266, 10.971], [5.597, 6.575, 13.181], [9.292, 2.777, 11.234], [1.836, 3.489, 11.68], [1.71, 0.561, 5.236], [4.257, 3.099, 9.391], [5.18, 5.387, 12.202], [3.375, 7.465, 6.194], [9.518, 6.581, 5.616], [5.971, 1.48, 15.047], [7.717, 8.217, 6.29], [4.29, 5.761, 9.514], [3.365, 7.484, 7.819], [2.111, 4.739, 6.34], [-0.137, 8.87, 15.136], [8.258, 4.146, 8.801], [6.875, 0.624, 7.35], [3.033, 4.495, 7.635], [9.944, 7.774, 7.904], [4.55, 6.474, 14.452], [8.855, 4.06, 10.322], [5.924, 9.937, 6.803], [8.842, 2.826, 8.049], [9.702, 9.52, 9.886], [4.935, 7.755, 5.739], [0.576, 4.932, 6.838], [10.242, 9.147, 5.71], [1.095, 7.902, 10.033], [9.277, 0.439, 9.308], [5.784, 2.648, 9.477], [5.98, 1.523, 8.343], [9.086, 7.095, 10.473], [4.272, 8.67, 11.627], [8.777, 1.315, 10.619], [7.258, 6.443, 13.301], [1.67, 0.915, 8.566], [10.326, 1.927, 6.08], [8.086, 10.448, 8.196], [2.186, 4.227, 10.253], [2.855, 7.898, 12.079], [6.17, 1.738, 16.717], [0.838, 1.604, 18.805], [0.854, 5.114, 22.454], [0.95, 10.817, 16.961], [7.86, 6.559, 20.924], [9.654, 1.466, 16.855], [7.949, 9.371, 18.539], [9.591, 8.216, 18.343], [0.729, 10.24, 15.005], [2.557, 1.599, 16.842], [6.103, 2.723, 20.448], [9.64, 2.928, 18.254], [0.848, 2.67, 22.391], [6.353, 6.946, 16.83], [2.603, 3.966, 22.03], [4.22, 4.04, 18.148], [6.104, 3.973, 22.034], [4.209, 6.879, 18.524], [4.358, 10.365, 22.451], [2.619, 2.879, 18.381], [9.601, 7.966, 20.433], [4.292, 10.752, 17.062], [7.811, 1.568, 18.695], [9.516, 4.35, 16.712], [7.871, 10.792, 17.053], [6.115, 8.248, 18.318], [6.108, 10.693, 20.637], [7.86, 10.371, 22.448], [6.082, 3.048, 18.286], [2.608, 5.437, 20.639], [0.752, 7.506, 15.319], [8.666, 7.648, 12.391], [9.604, 10.692, 20.627], [1.003, 4.092, 18.198], [2.602, 2.716, 20.443], [0.968, 6.825, 18.608], [4.358, 1.308, 20.928], [9.608, 9.22, 22.017], [0.855, 1.304, 20.916], [9.596, 2.72, 20.437], [6.098, 9.713, 16.933], [2.355, 5.515, 15.968], [7.843, 6.837, 18.884], [7.856, 2.678, 22.4], [4.358, 6.556, 20.927], [6.317, 4.344, 16.709], [2.609, 9.218, 22.021], [6.118, 7.971, 20.442], [2.611, 7.964, 20.438], [2.61, 10.689, 20.63], [4.352, 5.117, 22.459], [7.844, 9.279, 11.92], [7.403, 0.653, 14.884], [0.857, 7.923, 22.386], [4.409, 1.572, 18.756], [2.68, 8.306, 18.409], [7.842, 5.538, 17.279], [7.867, 7.927, 22.399], [6.107, 5.444, 20.645], [9.409, 6.834, 16.912], [7.855, 1.312, 20.922], [0.857, 6.551, 20.92], [0.618, 5.679, 16.926], [4.35, 2.674, 22.404], [7.88, 4.088, 18.703], [4.363, 7.924, 22.397], [7.857, 5.121, 22.455], [9.606, 5.438, 20.634], [2.714, 9.489, 16.774], [6.113, 9.221, 22.027], [9.603, 3.967, 22.026], [0.858, 10.365, 22.441], [4.652, 0.578, 15.096], [0.354, 2.852, 11.503], [8.54, 0.369, 13.039], [4.561, 5.648, 16.578], [2.276, 6.367, 13.884], [5.892, 2.798, 14.193], [4.35, 9.39, 18.711], [6.503, 3.73, 12.444], [0.811, 9.395, 18.457], [9.185, 8.867, 14.033]]}, "run_times": ["melt and quench of 2 cells with the learned potential PET-MAD, 64 runs (154 atoms): 2,004 to 4,438 s each on 4 vCPUs (AMD EPYC, Intel Xeon).", "r²SCAN relaxation, 128 runs (154 atoms): 98 to 738 s each on 16 vCPUs (AMD EPYC, Intel Xeon).", "HSE06 single point, 4 runs (154 atoms): 364 to 607 s each on 16 vCPUs (AMD EPYC)."]}